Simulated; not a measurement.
{"formula": "Sc3Rh5Pd2P2", "space_group": "I4/mmm", "property": "Bader charges", "method": {"name": "r²SCAN, with Bader's analysis of the density", "program": "our DFT code", "known_error": "In our tests on over 100 crystals, our DFT code's and VASP's mean charges of an element differed by 0.01 e in the median, and by about 0.3 e at most, in perchlorates, where our DFT code's match a calculation with all the electrons."}, "notes": ["Sites are numbered by element in the order of the structure's list, and are given only where an element's atoms differ by 0.05 e or more.", "A Bader charge is not an oxidation state: in a salt it's usually smaller, and in an alloy it also counts how the atoms share the space.", "Our own script averages the atoms' charges, and gives any maximum of the density on a bond between two like atoms of a non-metal or metalloid to those atoms.", "Electrons between the atoms, as in an electride, count as an atom's unless the density has a maximum there."], "values": {"mean_charges_e": {"Sc": 1.66, "Rh": -0.55, "Pd": -0.72, "P": -0.39}, "charges_of_unlike_sites_e": {"Sc1": 1.62, "Sc2": 1.69, "Rh1": -0.68, "Rh2": -0.52}, "mean_basin_volumes_Å3": {"Sc": 10.3, "Rh": 16.4, "Pd": 22.8, "P": 14.4}}, "structure": {"cell": {"a": 3.855, "c": 25.209}, "sites": [["Sc", "2a", 0, 0, 0], ["Sc", "4e", 0, 0, 0.1662], ["Rh", "2b", 0, 0, 0.5], ["Rh", "8g", 0, 0.5, 0.082], ["Pd", "4e", 0, 0, 0.2759], ["P", "4e", 0, 0, 0.3681]], "relaxed_in": "r²SCAN", "starting_structure": "a calculated one from the Alexandria database"}, "ground_state": {"method": "r²SCAN", "program": "our DFT code", "energy_above_hull_meV_per_atom": 41, "magnetic_order": "none"}, "run_times": {"this_property": ["Our DFT code, r²SCAN single point with Bader charges (12 atoms, 484 k-points): 57 s on 4 vCPUs (Intel Xeon)."]}}